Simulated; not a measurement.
{"formula": "Sr3Ga2N4", "space_group": "C2/c", "property": "elastic stiffness", "method": {"name": "r²SCAN, from the stresses under strains of about 1% with the atoms relaxed, at 0 K", "program": "dft", "known_error": "In our tests of r²SCAN on semiconductors and insulators without moments, the bulk modulus was typically 6% from the measured one (167 crystals), and the shear modulus 4%, mostly too high (57)."}, "notes": ["The constants are the independent ones, in Voigt's notation, with x along a and y in the plane of a and b.", "The first three moduli are a polycrystal's, as Hill's means of Reuss's and Voigt's bounds, and they give the sound speeds and the Debye temperature. The hydrostatic bulk modulus is a single crystal's, in the limit of zero pressure. The minimum conductivity is Cahill's estimate of what vibrations alone would carry in the same solid fully disordered, at high temperature, and isn't the crystal's.", "An elastically stable crystal can still have unstable vibrations.", "The remaining notes are on the crystal's structure and ground state.", "The gap in r²SCAN is typically 20 to 30% too narrow, by our tests."], "values": {"bulk_modulus_GPa": 98.2, "shear_modulus_GPa": 55.2, "young_modulus_GPa": 139, "poisson_ratio": 0.26, "elastically_stable": true, "elastic_constants_GPa": {"C11": 164, "C12": 63.6, "C13": 66.9, "C22": 186, "C23": 60.6, "C33": 154, "C44": 66.9, "C55": 57.6, "C66": 61.2, "C15": -20.3, "C25": 12.7, "C35": 16.0, "C46": 13.3}, "density_g_per_cm3": 5.4, "hydrostatic_bulk_modulus_GPa": 97.9, "bulk_modulus_bounds_GPa": [97.9, 98.5], "shear_modulus_bounds_GPa": [52.4, 58.0], "universal_anisotropy_index": 0.55, "bulk_over_shear_modulus": 1.78, "young_moduli_along_x_y_z_GPa": [112, 148, 112], "linear_compressibilities_along_x_y_z_per_TPa": [3.22, 3.03, 3.96], "longitudinal_sound_speed_km_per_s": 5.64, "transverse_sound_speed_km_per_s": 3.2, "mean_sound_speed_km_per_s": 3.55, "debye_temperature_K": 423, "minimum_lattice_thermal_conductivity_W_per_m_K": 1.1}, "measured": ["Measured on Sr3Ga2N4 (orthorhombic, Pnna): density 5.204 g/cm³ (X-ray density).", "Measured on Sr3Ga2N4 (orthorhombic): density 5.204 g/cm³ (calculated from X-ray cell)."], "structure": {"cell": {"a": 11.239, "b": 8.712, "c": 5.76, "beta": 92.54}, "sites": [["Sr", "4e", 0, 0.1023, 0.25], ["Sr", "8f", 0.121, 0.3637, 0.5571], ["Ga", "8f", 0.2055, 0.1184, 0.9175], ["N", "8f", 0.1245, 0.3171, 0.0195], ["N", "8f", 0.1652, 0.073, 0.5866]], "relaxed_in": "r²SCAN", "starting_structure": "a calculated one from the Alexandria database"}, "ground_state": {"method": "r²SCAN", "program": "dft", "energy_above_hull_meV_per_atom": 12, "magnetic_order": "none"}, "notes_on_the_results": {"notes": ["The remaining notes are on the crystal's structure and ground state.", "The crystal lies 12 meV per atom above another structure of this formula, one from the Materials Project in space group Pnna."]}, "run_times": {"this_property": ["r²SCAN relaxation in a fixed cell for the elastic constants, 9 runs (18 atoms, 64 k-points): from 9 s (1 step) to 20 s (5 steps) on 16 vCPUs, summing to 2.1 min."]}}